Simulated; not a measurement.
{"formula": "Ba2PdPt4Sb3", "space_group": "P-4m2", "property": "plasma frequency and Fermi velocity", "method": {"name": "r²SCAN", "program": "The DFT code and BoltzTraP2 26.3.1", "known_error": "In our tests on 28 metals, its plasma frequencies missed the measured ones by 13% in the median and were mostly too high, most of all in the magnets Fe and FeSn, at 1.7 and 2.6 times the measured."}, "notes": ["BoltzTraP2 interpolated the bands from 228 irreducible k-points. The sums over the Fermi surface are at 300 K, without spin–orbit coupling. The plasma frequency is Drude's, unscreened. All electrons are taken to have one mean free path λ, which isn't calculated. Correlations that make electrons heavier are left out."], "structure": {"cell": {"a": 4.717, "c": 10.539}, "sites": [["Ba", "2g", 0, 0.5, 0.2429], ["Pd", "1a", 0, 0, 0], ["Pt", "1c", 0.5, 0.5, 0.5], ["Pt", "1d", 0, 0, 0.5], ["Pt", "2g", 0, 0.5, 0.8757], ["Sb", "1b", 0.5, 0.5, 0], ["Sb", "2g", 0, 0.5, 0.625]], "relaxed_in": "r²SCAN", "starting_structure": "a calculated one from the Alexandria database"}, "values": {"plasma_frequency_eV": 3.82, "rms_fermi_velocity_1e5_m_per_s": 5.14, "resistivity_times_mean_free_path_1e-16_ohm_m2": 17.9, "lowest_plasma_frequency_eV": 2.9, "highest_plasma_frequency_eV": 4.21, "resistivity_times_mean_free_path_along_best_axis_1e-16_ohm_m2": 15.0, "resistivity_times_mean_free_path_along_worst_axis_1e-16_ohm_m2": 28.9}, "ground_state": {"method": "r²SCAN", "program": "dft", "energy_above_hull_meV_per_atom": 32, "magnetic_order": "none"}, "notes_on_the_results": {"notes": ["The plasma frequency is 4.21 eV in the ab plane and 2.90 along c, with a root mean square of 3.82. On their own k-mesh, these sums have 0.50 states per eV and atom at the Fermi level.", "The resistivity times λ is 15.0 × 10⁻¹⁶ Ω m² in the ab plane and 28.9 along c, with a harmonic mean of 17.9."]}, "run_times": {"this_property": ["r²SCAN single point with band energies (10 atoms, 196 k-points, bands at 40 k-points): 29 s on 4 vCPUs (AMD EPYC).", "r²SCAN single point with band energies, 4 runs (10 atoms, 196 k-points): from 20 s (bands at 105 k-points) to 44 s (bands at 320 k-points) on 16 vCPUs (AMD EPYC), summing to 2.1 min.", "BoltzTraP2, band interpolation and Boltzmann transport, 3 runs (10 atoms, 7 bands): from 4 s (40 irreducible k-points) to 5 s (105 irreducible k-points) on 4 vCPUs (AMD EPYC), summing to 13 s.", "Together these used 37 vCPU-minutes."]}}